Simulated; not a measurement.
{"molecule": "Zn(MeCp)", "what": "The cross section and rate for the ionisation of (methylcyclopentadienyl)zinc by electrons, with its polarisability, in the gas", "formula": "C6H7Zn", "ligands": {"MeCp": "methylcyclopentadienyl"}, "about": "Each species is calculated as one molecule in vacuum, in its lowest form found. Molecules are chosen to fill series, and some have never been made.", "series": ["The ions of M(MeCp), in the gas", "The ions of ZnX, in the gas"], "method": {"structure": "The lowest form found of the neutral, a doublet, from starts that the learned potential OrbMol-v2 proposed. It was relaxed in ωB97X-D3(BJ), in PySCF.", "cross_section": "The binary-encounter-Bethe (BEB) model of Kim and Rudd (Phys. Rev. A 50, 3954), a formula with no fitted constant, on the binding and kinetic energies of Hartree–Fock orbitals from PySCF 2.15.1. Those are in def2-TZVP. The level with the largest share (99%) of the orbital that ωB97X-D3(BJ)'s ion lacks is moved to ωB97M-V's vertical ionisation energy, as is any that lies above that, and the others keep Hartree–Fock's energies, which are often too deep. The rates depend strongly on those levels, so they're rougher than the peak. It's the total over all the ions that a collision gives, but leaves out excitation followed by autoionisation. Orbitals of like energies are listed together. Atoms beyond Ne have that basis uncontracted, and SBKJC core potentials, after Huo and Kim (Chem. Phys. Lett. 319, 576). Ionisation from those cores is left out.", "on_G₀W₀'s_levels": "The same sum, on ωB97X-D3(BJ)'s orbitals in that basis, with their binding energies from PySCF's G₀W₀ (density-fitted, by analytic continuation), and with no level moved. Each estimates a band of the photoelectron spectrum, without spin–orbit coupling, though beyond about 20 eV a real band often breaks up into satellites. Levels that DFT puts deeper than 40 eV only keep DFT's energies, and are marked so. A level's make-up is Löwdin's, in the free atoms' orbitals. Each spin has levels of its own, which only roughly stand for the ion's multiplets.", "dipole_and_polarisability": "ωB97M-V without its VV10 term, in PySCF, with all electrons in x2c-TZVPPall and diffuse functions. The polarisability is the electronic part alone, from the dipole in small static fields."}, "checks_against_measurements": ["On 13 measured peak cross sections of main-group molecules (etchants, CO2 and halides of Si, Ga, Ge and Sn), BEB on Hartree–Fock's levels is off by a mean of 1.54 Å² (20.6%), and it misses the limits that were set beforehand (20% in values, 50% in their differences, and 85% of those with the right sign). Its mean signed error is -9.8%, and its largest is 3.71 Å². Its differences between related molecules are 38% off, and 10 of the 11 that are clearly not zero have the right sign. On those 13, BEB on G₀W₀'s levels is off by 22.7%, and misses the limits too. On 7 more (alcohols, oxides of nitrogen and C2H2), which are too few to judge, the two are off by 12.5% and 20.6%, or 16.1% and 19.5% with a rough value for SiMe4.", "The rates, and the cross sections away from the peak, aren't checked.", "On 240 measured photoelectron bands up to 20 eV, of 50 small closed-shell molecules with no metal (matched in order), G₀W₀ is off by a mean of 0.24 eV (1.6%) and at most 1.0 eV, which passes the limit of 3% that was set beforehand. On 58 measured first bands of closed shells, many with heavy atoms, G₀W₀ is off by a mean of 0.15 eV (1.3%) and at most 0.5 eV, which passes the limit of 3% that was set beforehand. Radicals' aren't checked.", "On 16 measured polarisabilities (of hydrides, halides, three metallocenes and OsO4), ωB97M-V is off by a mean of 0.31 Å³ (3.6%), which passes the limit of 6% that was set beforehand, as do its trends. It had no case like this one, so this counts as unchecked."], "vertical_ionisation_energy_eV": {"ωB97M-V": 7.69, "PBE0-D3(BJ)": 7.75, "r²SCAN-D4": 7.95, "B2GP-PLYP-D3(BJ)": 7.73, "CCSD(T)": 7.75}, "Hartree–Fock_orbitals_[binding_eV,kinetic_eV,electrons]": [[7.6, 15.3, 1, "moved to the ionisation energy"], [8.3, 32.7, 2], [8.6, 31.7, 2], [13.5, 35.7, 2], [14.0, 39.0, 2], [14.4, 26.9, 2], [14.7, 36.5, 4], [15.7, 28.4, 2], [16.0, 24.7, 2], [18.3, 38.4, 2], [19.5, 46.3, 2], [20.1, 51.7, 2], [21.4, 289.8, 10], [24.5, 45.6, 2], [26.1, 44.9, 2], [27.6, 38.9, 2], [32.0, 37.9, 2], [106.0, 151.1, 6], [158.2, 79.1, 2], [305.6, 435.9, 12]], "BEB_cross_section_Å²": {"8 eV": 0.0573, "10 eV": 1.04, "12 eV": 2.15, "15 eV": 3.67, "20 eV": 6.88, "30 eV": 11.6, "50 eV": 15.6, "70 eV": 16.4, "100 eV": 15.9, "200 eV": 12.8, "500 eV": 7.78, "1000 eV": 4.82}, "its_peak": {"eV": 73, "Å²": 16.4}, "BEB_rate_coefficient_for_Maxwellian_electrons_m³_per_s": {"kT = 2 eV": {"value": 1.1e-15, "with_the_methods'_highest_and_lowest_ionisation_energies": [1e-15, 1.1e-15]}, "kT = 3 eV": {"value": 6e-15, "with_the_methods'_highest_and_lowest_ionisation_energies": [5.8e-15, 6e-15]}, "kT = 5 eV": {"value": 2.9e-14, "with_the_methods'_highest_and_lowest_ionisation_energies": [2.8e-14, 2.9e-14]}, "kT = 10 eV": {"value": 1.3e-13, "with_the_methods'_highest_and_lowest_ionisation_energies": [1.2e-13, 1.3e-13]}}, "on_G₀W₀'s_levels": {"G₀W₀_levels_[binding_eV,kinetic_eV,electrons,make-up]": [[7.7, 18.6, 1, "82% Zn 4s"], [8.3, 38.0, 2, "92% C 2p"], [8.5, 37.4, 2, "96% C 2p"], [12.4, 36.7, 2, "73% C 2p, 25% H 1s"], [12.7, 40.4, 2, "88% C 2p"], [13.4, 30.0, 2, "70% C 2p, 22% H 1s"], [13.4, 42.4, 4, "72% C 2p, 24% H 1s"], [14.6, 29.0, 2, "61% C 2p, 33% H 1s"], [14.6, 36.4, 1, "74% C 2p"], [14.6, 40.2, 1, "73% C 2p"], [16.2, 208.5, 2, "64% Zn 3d, 24% C 2p"], [16.6, 288.2, 8, "94% Zn 3d"], [17.0, 113.6, 2, "42% C 2p, 31% Zn 3d"], [17.7, 51.8, 2, "48% C 2p, 24% H 1s"], [18.0, 42.8, 2, "50% C 2p, 23% C 2s"], [21.3, 41.9, 2, "46% C 2s, 30% C 2p"], [22.3, 43.1, 2, "55% C 2s, 30% C 2p"], [23.8, 38.9, 2, "57% C 2s, 23% C 2p"], [26.8, 38.3, 2, "65% C 2s, 25% C 2p"], [90.2, 150.4, 6, "100% Zn 3p", "DFT's"], [137.4, 78.7, 2, "99% Zn 3s", "DFT's"], [279.6, 435.5, 12, "99% C 1s", "DFT's"]], "BEB_cross_section_Å²": {"8 eV": 0.049, "10 eV": 0.973, "12 eV": 1.99, "15 eV": 3.89, "20 eV": 7.57, "30 eV": 12.9, "50 eV": 17.1, "70 eV": 18.0, "100 eV": 17.6, "200 eV": 14.3, "500 eV": 8.75, "1000 eV": 5.45}, "its_peak": {"eV": 74, "Å²": 18.0}, "BEB_rate_coefficient_for_Maxwellian_electrons_m³_per_s": {"kT = 2 eV": 1.1e-15, "kT = 3 eV": 6.1e-15, "kT = 5 eV": 3.1e-14, "kT = 10 eV": 1.4e-13}, "agreement": "Its first level, at 7.70 eV, is within 1% of ωB97M-V's vertical ionisation energy. Its peak is 10% above that on Hartree–Fock's levels, and its rate at kT = 3 eV is 2% above theirs."}, "in_ωB97M-V": {"dipole_moment_D": 0.35, "mean_polarisability_Å³": 14.6}, "atoms_in_ωB97X-D3(BJ)_Å": "Zn 0.000 0.000 0.000; C 1.983 0.973 0.636; C 1.284 0.608 1.825; C 0.855 1.537 2.928; C 1.150 -0.813 1.817; C 1.773 -1.320 0.636; C 2.288 -0.215 -0.095; H 2.259 1.990 0.351; H 1.659 1.655 3.673; H 0.613 2.538 2.539; H -0.031 1.153 3.455; H 0.675 -1.409 2.598; H 1.847 -2.370 0.351; H 2.828 -0.265 -1.040", "run_times": ["ωB97X-D3(BJ) relaxations of a neutral species, with its vibrations, and its single points in four functionals and with spin–orbit coupling, and its ions at that structure, its Hartree–Fock orbitals and its dipole in small fields, in PySCF (14 atoms): 720 s on 8 vCPUs (AMD EPYC).", "ωB97X-D3(BJ) single points of a neutral and its cation, with the neutral's Hartree–Fock orbitals and G0W0 levels, in PySCF (14 atoms): 246 s on 4 vCPUs (Intel Xeon)."]}